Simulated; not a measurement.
{"formula": "C12H12ErNaO12", "space_group": "C222_1", "property": "Bader charges", "method": {"name": "r²SCAN+rVV10, with Bader's analysis of the density", "program": "our DFT code", "known_error": "In our tests on ten compounds of lanthanides with 4f in the core, our DFT code's charge on the lanthanide was 0.03 to 0.08 e higher than VASP's, and no other element's differed by more."}, "notes": ["Sites are numbered by element in the order of the structure's list, and are given only where an element's atoms differ by 0.05 e or more.", "A Bader charge is not an oxidation state: in a salt it's usually smaller, and in an alloy it also counts how the atoms share the space.", "Our own script averages the atoms' charges, and gives any maximum of the density on a bond between two like atoms of a non-metal or metalloid to those atoms.", "The remaining notes are on the crystal's structure and ground state.", "Er is calculated as trivalent, with its 4f electrons held in the core, so their moment and levels are left out. Its PAW file is pslibrary's, regenerated with an added f projector that was set by agreement with VASP.", "The gap in r²SCAN+rVV10 is usually too narrow, but the 4f levels that are left out, above all Pr's and Tb's, can really lie inside a wide gap, and make the real one narrower still."], "values": {"mean_charges_e": {"Na": 0.91, "Er": 2.3, "H": 0.36, "C": 0.64, "O": -1.27}, "charges_of_unlike_sites_e": {"H1": 0.6, "H2": 0.62, "H3": 0.65, "H4": 0.1, "H5": 0.07, "H6": 0.13, "C1": 1.68, "C2": -0.02, "C3": -0.03, "C4": 1.66, "C5": 0.48, "C6": 1.75, "C7": -0.01, "C8": -0.01, "O1": -1.24, "O2": -1.27, "O3": -1.23, "O4": -1.28, "O5": -1.29, "O6": -1.32}, "mean_basin_volumes_Å3": {"Na": 8.6, "Er": 12.0, "H": 4.0, "C": 8.3, "O": 16.3}}, "structure": {"cell": {"a": 6.766, "b": 30.216, "c": 7.345}, "sites": [["Na", "4b", 0, 0.1425, 0.25], ["Er", "4b", 0, 0.6959, 0.25], ["H", "8c", 0.1208, 0.1036, 0.5956], ["H", "8c", 0.108, 0.0981, 0.9121], ["H", "8c", 0.1096, 0.3501, 0.387], ["H", "8c", 0.1837, 0.0524, 0.2435], ["H", "8c", 0.1838, 0.0299, 0.7612], ["H", "8c", 0.2234, 0.2923, 0.2288], ["C", "4b", 0, 0.4158, 0.25], ["C", "4b", 0, 0.4651, 0.25], ["C", "4b", 0, 0.5571, 0.25], ["C", "4b", 0, 0.6061, 0.25], ["C", "8c", 0.0919, 0.2872, 0.3126], ["C", "8c", 0.11, 0.2435, 0.4128], ["C", "8c", 0.1785, 0.4883, 0.2561], ["C", "8c", 0.179, 0.4659, 0.7458], ["O", "8c", 0.01, 0.1006, 0.5131], ["O", "8c", 0.0447, 0.2421, 0.5719], ["O", "8c", 0.0764, 0.321, 0.4462], ["O", "8c", 0.1595, 0.3954, 0.2854], ["O", "8c", 0.1617, 0.3727, 0.7565], ["O", "8c", 0.1859, 0.2109, 0.3307]], "relaxed_in": "r²SCAN+rVV10", "starting_structure": "a measured one from the Crystallography Open Database"}, "ground_state": {"method": "r²SCAN+rVV10", "program": "our DFT code", "energy_above_hull_meV_per_atom": 131, "magnetic_order_without_4f_moments": "none"}, "notes_on_the_results": {"notes": ["The basins leave out 3% of the cell, where the density is under 0.001 electrons per bohr³."]}, "run_times": {"this_property": ["Our DFT code, r²SCAN+rVV10 single point with Bader charges (76 atoms, 60 k-points): 62 s on 16 vCPUs (AMD EPYC)."]}}